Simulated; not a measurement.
{"formula": "Mg4Pd15Bi", "space_group": "P4/mmm", "property": "orbital make-up of the electronic states", "method": {"name": "r²SCAN, with Löwdin's projections of the states", "program": "our DFT code", "known_error": "In our tests on 61 crystals, our DFT code and VASP agreed within 0.05 eV on a centre and 1 point on a share nine times in ten, but another choice of orbitals often changes a share by 10 to 60% of itself, and typically moves a centre by 0.1 eV, or by 0.3 for an early metal's d and 0.7 for a metal's p."}, "notes": ["Our DFT code projects the states on free atoms' orbitals, made orthogonal by Löwdin's method, and our own script averages over energy, so counts and shares are approximate.", "A shell's centre is the mean energy of the middle 80% of its filled states, over all its element's atoms, and its marks are the means around their 10% and 90% points. Its count includes its share of the bonds, so a formally empty shell has one too.", "Energies are from the Fermi level, and states are counted down to −12 eV, or −17 for Bi 6s and Bi 6p. A shell may have gaps between its marks, so its centre is a mean and needn't be a level. Weight in a distant band can pull a mark far out, and the centre too.", "Densities of states are of both spins, and are converged to about 5%, except beside narrow peaks and in dips. Those at the Fermi level are averaged over about 0.1 eV, so beside a steep edge they take in its tail.", "The rest of the states lies in shells that aren't named, such as most elements' outer s, or in no orbital, as between the atoms. Most metals' empty p shells aren't projected on, so their neighbours' counts and shares take in part of that weight.", "These states are calculated without spin–orbit coupling, which would split Bi 6p."], "values": {"filled_shells": {"Pd 4d": {"electrons_per_atom": 9.4, "centre_eV": -2.56, "lower_mark_eV": -4.3, "upper_mark_eV": -0.8}, "Bi 6s": {"electrons_per_atom": 1.8, "centre_eV": -11.06, "lower_mark_eV": -12.6, "upper_mark_eV": -1.8}, "Bi 6p": {"electrons_per_atom": 2.9, "centre_eV": -4.58, "lower_mark_eV": -6.1, "upper_mark_eV": -1.3}}, "states_at_the_fermi_level_per_eV_per_atom": 0.77, "mean_states_per_eV_per_atom_in_ranges_from_the_fermi_level": {"−1.5 to 0 eV": 1.3, "−0.3 to 0 eV": 0.96, "0 to 0.3 eV": 0.59, "0 to 1.5 eV": 0.32}, "shares_at_the_fermi_level_percent": {"Pd 4d": 82, "Bi 6p": 2, "the rest": 16}, "states_at_the_fermi_level_per_eV_per_atom_of_its_element": {"Pd 4d": 0.84, "Bi 6s": 0.036, "Bi 6p": 0.32}}, "structure": {"cell": {"a": 3.98, "c": 19.684}, "sites": [["Mg", "2g", 0, 0, 0.2066], ["Mg", "2g", 0, 0, 0.4017], ["Pd", "1c", 0.5, 0.5, 0], ["Pd", "2e", 0, 0.5, 0.5], ["Pd", "2h", 0.5, 0.5, 0.206], ["Pd", "2h", 0.5, 0.5, 0.4026], ["Pd", "4i", 0, 0.5, 0.1074], ["Pd", "4i", 0, 0.5, 0.3045], ["Bi", "1a", 0, 0, 0]], "relaxed_in": "r²SCAN", "starting_structure": "a calculated one from the Alexandria database"}, "ground_state": {"method": "r²SCAN", "program": "our DFT code", "energy_above_hull_meV_per_atom": 10, "magnetic_order": "none"}, "notes_on_the_results": {"notes": ["Within 1.5 eV of the Fermi level the density of states, per eV and atom and averaged over about 0.1 eV, is highest (2.30) at −1.40 eV. Within 1.5 eV of the Fermi level it is lowest (0.21) at +1.10 eV."]}, "run_times": {"this_property": ["Our DFT code, r²SCAN single point with density of states (20 atoms, 243 k-points, 1,156-point k-mesh for the density of states): 78 s on 16 vCPUs (Intel Xeon)."]}}